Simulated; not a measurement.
{"formula": "FeZrI6", "space_group": "P-31m", "property": "altermagnetism and spin splitting", "method": {"name": "r²SCAN+U+rVV10 (U = 2.5 eV on Fe)", "program": "dft", "known_error": "Its classing of a given order agreed with a second analysis for all 137 antiferromagnets in our tests, so it is as sure as the calculated order and structure."}, "notes": ["In the calculated order, spins are opposed in all of the Fe–Fe pairs at 6.66 Å and in none at 7.20 Å. The real crystal's pattern can be another.", "The values leave out spin–orbit coupling.", "The remaining notes are on the crystal's structure and ground state.", "In our tests on five chlorides and bromides, the gap in r²SCAN with a U was up to 1.5 eV too narrow.", "With spin–orbit coupling a gap in r²SCAN+U+rVV10 is usually too narrow, so it needn't be nearer the real one than the gap without.", "r²SCAN+U+rVV10 can choose the wrong magnetic order, or give one to a crystal that really has none."], "structure": {"cell": {"a": 7.198, "c": 6.662}, "sites": [["Fe", "1a", 0, 0, 0], ["Zr", "1b", 0, 0, 0.5], ["I", "6k", 0.3215, 0, 0.2473]], "relaxed_in": "r²SCAN+U+rVV10 (U = 2.5 eV on Fe)", "starting_structure": "a calculated one from the Alexandria database"}, "values": {"is_altermagnet": false, "largest_spin_moment_within_a_sphere_μB": 3.63}, "ground_state": {"method": "r²SCAN+U+rVV10", "program": "dft", "energy_above_hull_meV_per_atom": 3, "magnetic_order": "antiferromagnetic"}, "notes_on_the_results": {"notes": ["It isn't an altermagnet, since a translation takes one spin's atoms to the other's, which makes the two spins' bands the same at every k-point. None of the orders that were searched is one.", "The remaining notes are on the crystal's structure and ground state.", "The crystal's relaxation began in space group C2/m with 8 atoms in the primitive cell, and ended within 0.03 Å of the higher symmetry of space group P-31m."]}}